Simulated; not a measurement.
{"formula": "Y12Co5Te", "space_group": "Immm", "property": "relaxed structure and formation energy", "method": {"name": "r²SCAN", "program": "dft", "known_error": "On magnetic metals in our tests, it missed measured formation enthalpies by 0.08 eV per atom and volumes by 2% on average. Its competing phases and elements may have used any of our builds. Put on one zero, their energies agreed within 0.13 meV per atom in nine of ten, but about one magnetic run in fifty ended in another state."}, "notes": ["A learned potential took the relaxation's first steps, and DFT finished it. No distortion of lower symmetry was looked for, except any that an order of spins or orbitals brings, so the crystal may be unstable against one.", "The values with spin–orbit coupling rest on a further run, with no atom moved and the spins started along c. All the others leave it out.", "The hull is built from a list of measured and predicted phases of these elements, in the same method. Most of those were relaxed by a learned potential and then loosely by DFT, which in a few left the potential's cell as it was.", "In our tests the cohesive energies of 22 transition metals missed by 0.4 eV per atom on average, and a compound carries its elements' errors in proportion.", "The states at the Fermi level are averaged over about 0.1 eV.", "A label such as Y1 counts that element's sites, in the structure's order.", "The formation energy is relative to hcp Y (ferromagnetic in r²SCAN, unlike the real metal; the moments lower that metal by about 40 meV per Y atom), ferromagnetic fcc Co (lower in r²SCAN than its usual form) and trigonal Te.", "Our list of phases has no other structure of this formula, so none was compared.", "r²SCAN can give a metal moments that are too large, or that the real one lacks, and can choose the wrong order."], "caution": "Some of these results are doubtful; see the notes after them.", "structure": {"cell": {"a": 9.483, "b": 9.558, "c": 9.962}, "sites": [["Y", "8l", 0, 0.1988, 0.2111], ["Y", "8m", 0.3095, 0, 0.3098], ["Y", "8n", 0.2833, 0.1795, 0], ["Co", "2a", 0, 0, 0], ["Co", "4g", 0, 0.3824, 0], ["Co", "4j", 0.5, 0, 0.1084], ["Te", "2c", 0.5, 0.5, 0]], "relaxed_in": "r²SCAN", "before_relaxation": {"source": "a calculated one from the Alexandria database", "space_group": "Immm", "cell": {"a": 9.472, "b": 9.516, "c": 9.914}, "sites": [["Y", "8l", 0, 0.1948, 0.2058], ["Y", "8m", 0.3089, 0, 0.311], ["Y", "8n", 0.2875, 0.1826, 0], ["Co", "2a", 0, 0, 0], ["Co", "4g", 0, 0.3787, 0], ["Co", "4j", 0.5, 0, 0.1104], ["Te", "2c", 0.5, 0.5, 0]]}}, "values": {"formation_energy_eV_per_atom": -0.233, "energy_above_hull_meV_per_atom": 14, "cohesive_energy_eV_per_atom": 4.42, "band_gap_eV": 0.0, "states_at_fermi_level_per_eV_per_atom": 0.53, "unenhanced_sommerfeld_coefficient_mJ_per_K2_per_mol_of_atoms": 1.26, "density_g_per_cm3": 5.48, "volume_Å3_per_atom": 25.08, "magnetic_order": "ferrimagnetic", "kind_of_order_is_decided_in_this_method": false, "net_moment_μB_per_formula_unit": 1.94, "formation_energy_with_spin_orbit_eV_per_atom": -0.233, "band_gap_with_spin_orbit_eV": 0.0, "states_at_fermi_level_with_spin_orbit_per_eV_per_atom": 0.53, "dimensions_of_bonding": 3, "is_polar": false, "nearest_neighbours_Å": {"Co–Co": 2.16, "Y–Co": 2.7, "Y–Te": 3.45}, "neighbours": {"Y1": "3 Co (1 at 2.74, 1 at 2.83 and 1 at 3.39 Å, the nearest two 82° apart), 9 Y at 3.40 to 3.80 Å and 1 Te at 3.45 Å", "Y2": "3 Co (1 at 2.70 and 2 at 2.85 Å), 10 Y at 3.40 to 3.79 Å and 1 Te at 3.49 Å", "Y3": "4 Co (2 at 2.89, 1 at 3.19 and 1 at 3.31 Å), 9 Y at 3.42 to 3.72 Å and 1 Te at 3.69 Å", "Co1": "8 Y (4 at 2.83 and 4 at 3.19 Å)", "Co2 and Co3": "1 Co at 2.16 to 2.25 Å and 8 Y (6 at 2.70 to 2.89 and 2 at 3.31 to 3.39 Å)", "Te": "12 Y (4 at 3.45, 4 at 3.49 and 4 at 3.69 Å) [TeY₁₂ icosahedron]"}, "lowest_mixture_of_other_formulas": [{"formula": "YCo", "space_group": "R-3m", "share_of_atoms": 0.444, "formation_energy_eV_per_atom": -0.116, "structure_is_from": "the Materials Project"}, {"formula": "Y", "share_of_atoms": 0.306}, {"formula": "Y5Co2Te2", "space_group": "Cmcm", "share_of_atoms": 0.25, "formation_energy_eV_per_atom": -0.779, "structure_is_from": "the Materials Project"}], "energy_above_that_mixture_meV_per_atom": 14}, "notes_on_the_results": {"notes": ["The relaxed crystal is itself among the listed phases, one from Alexandria.", "The magnetic order is undecided, since the lowest states are too close to rank with confidence."]}, "run_times": {"relaxation_and_ground_state": ["The learned potential PET-OMat, first guess at the structure, which DFT may not use (18 atoms): 8 s on 4 vCPUs (AMD EPYC).", "r²SCAN single point, 2 runs (18 atoms): 25 s (96 k-points, light settings) and 33 s (3×3×3 k-mesh, spin-polarised) on 4 vCPUs (AMD EPYC).", "r²SCAN single point, 22 runs (spin-polarised): from 18 s (18 atoms, 96 k-points, light settings) to 1.8 min (36 atoms, 48 k-points, light settings) on 16 vCPUs (AMD EPYC), summing to 17 min.", "r²SCAN relaxation, 3 runs (spin-polarised): from 64 s (18 atoms, 96 k-points, 5 steps) to 1.9 min (36 atoms, 54 k-points, 5 steps) on 16 vCPUs (AMD EPYC), summing to 4.0 min.", "r²SCAN single point, 6 runs (spin-polarised, light settings): from 97 s (36 atoms, 48 k-points) to 24 min (72 atoms, 32 k-points) on 16 vCPUs (AMD EPYC), summing to 34 min.", "r²SCAN single point with band energies (18 atoms, 192 k-points, bands at 107 k-points, spin-polarised): 67 s on 16 vCPUs (Intel Xeon).", "r²SCAN single point with density of states (18 atoms, 45 k-points, 360-point k-mesh for the density of states, spin-polarised): 31 s on 16 vCPUs (AMD EPYC).", "r²SCAN+SOC single point with density of states (18 atoms, 45 k-points, 360-point k-mesh for the density of states): 1.9 min on 16 vCPUs (AMD EPYC).", "Together these used 16 vCPU-hours."]}}